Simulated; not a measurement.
{"what": "Modifying a surface, as before an etch: added O, on bare TiN(100)", "coverage": "1 O atom in the cell, which is 1.4 per nm², or 1/8 for each (1×1) cell of the unreconstructed face", "series": "The coverage changes, through 1, 2, 4, 6, 8, 12 and 16 in the cell.", "method": "Plane-wave PAW DFT in our DFT code, with a smooth cutoff centred on 570 eV, a shifted 4×4 mesh, a dipole correction, and Gaussian smearing of 0.2 eV, extrapolated to zero. Slabs and gases were relaxed in r²SCAN+rVV10. RPBE and rev-vdW-DF2 are single points on the r²SCAN+rVV10 structures and lattice, and of those only rev-vdW-DF2 has dispersion. The cell keeps the untreated lattice, so a modified layer can be strained. Energies have no zero-point, thermal or spin–orbit terms, and none is a barrier. Each slab's energy had a search for lower electronic states, spin-polarised ones included. Each gas is the lowest of a few shapes, in each functional's own lowest spin, which needn't be the measured ground state.", "starting_surface": "Ti₃₂N₃₂, over 71.4 Å². The slab was cut from the bulk crystal, with 4 atomic layers. The lowest 2 are held at the bulk's places.", "search": "Basin hopping with short anneals, on the learned potentials PET-MAD-XS and PET-MAD-S (1.6), which have no spin, tried 5,143 structures, with the added atoms on the surface, in its bonds and beneath it. The lowest structures on like materials and with other added elements were also tried here, first on a learned potential. The surface's own atoms could move, but none was added or lost. A structure didn't count if a molecule had come off, if two like added atoms had bonded, if one lay among the held atoms, or if it stood over 6 Å above the starting top. DFT calculated 1 of them and relaxed 1, with PET-MAD-S choosing the optimiser's steps. DFT ranked them without spin, apart from the few that had a search for lower states. The lowest in this cell needn't be the real surface's form, nor one that it can reach.", "known_errors": "This surface's values haven't been checked against measurements. On elemental metals, r²SCAN+rVV10 overbound 14 measured adatoms by a mean 12% of their bonds (0.41 eV), and RPBE erred by 5%. Against nine measured enthalpies of reactions among main-group gases, the bare electronic energies were off by a mean 2% (0.16 eV) in r²SCAN+rVV10, 8% in RPBE, 5% in rev-vdW-DF2 and 2% in HSE06. Against four of tungsten's fluorides, which also lack spin–orbit coupling, r²SCAN+rVV10 overbound by a mean 7% (0.9 eV). Removal energies haven't been checked against measurements, and aren't etch rates. They can jump by several eV between coverages, with how well the hole heals. Of about 1,600 whose remaining atoms another calculation also reached, a fifth were over 10% lower with the rest in its lowest known form. RPBE's removal energies can be far below the others'. In one test each on Si, TiN and HfO₂, relaxing the slabs in RPBE at its own volume raised them by 1, 5 and 19% (up to 0.65 eV), which closed under a fifth of that difference. A second search, twice as hard and from another seed, ended over 0.05 eV a cell above or below the first in 3 of 78 plain overlayers, and in 33 of 76 rebuilt layers. Those 33 differed by a median 3% of the mean reaction energy (0.04 eV), and four by over 10%. On the same structures and one k-point, VASP differed from our DFT code by a mean 0.7% in both 173 reaction energies (0.01 eV) and 100 removal energies (0.03 eV). Lower structures can still have been missed. A rebuilt layer's shift of levels depends on the structure that its search ended in, which all the methods share. In 76 such layers a second search moved it by a mean 22% (0.24 eV) in r²SCAN+rVV10, and by up to 2 eV, with a change of sign. It moved 78 plain overlayers' shifts by a mean 4%, and seven of those by 0.05 to 0.5 eV. We relaxed six structures on this face again in r²SCAN+rVV10, on a slab with two more free layers. That raised their mean reaction energies by 1 to 5% (0.05 to 0.13 eV), and moved their changes of the work function by at most 4%.", "lowest_structure_in_r²SCAN+rVV10": "Back bonds broken in the cell: 1. Added atoms that lie beneath a neighbour: 0.", "reaction_energies_eV (negative is downhill)": [{"reaction": "1/2 O₂(g) → O(surface)", "mean_from_the_starting_surface": {"r²SCAN+rVV10": -3.27, "RPBE": -2.9, "rev-vdW-DF2": -3.02}, "methods_on_its_sign": "they agree"}, {"reaction": "O(g) → O(surface)", "mean_from_the_starting_surface": {"r²SCAN+rVV10": -6.1, "RPBE": -5.79, "rev-vdW-DF2": -6.1}, "methods_on_its_sign": "they agree"}, {"reaction": "H₂O(g) → O(surface) + H₂(g)", "mean_from_the_starting_surface": {"r²SCAN+rVV10": -0.78, "RPBE": -0.53, "rev-vdW-DF2": -0.59}, "methods_on_its_sign": "they agree"}], "taking_off_an_atom": {"about": "The energy to take one atom of the surface into the gas, alone or with ligands from within 5 Å. PET-MAD-S ranked up to 12 unlike atoms that have enough within that reach, mostly with only their own and the nearest others, and DFT relaxed what the easiest of those left behind. That had no further search, so each value is an upper bound on its reaction's energy in this cell. A lone atom was taken from a modified site. Bonds and moves are net changes, since a like atom can drop into the hole. Only these products were tried.", "from_this_surface": [{"leaves_as": "TiO(g)", "its_unpaired_electrons_in_r²SCAN+rVV10": 2, "energy_eV": {"r²SCAN+rVV10": 7.24, "RPBE": 6.21, "rev-vdW-DF2": 7.2}, "methods_on_the_sign": "they agree", "bonds_cut": {"Ti–N": 4}, "its_ligands": "It had 1 of its 1 ligand already.", "atoms_tried": 3, "largest_move_of_the_rest_Å": 0.1}, {"leaves_as": "NO(g)", "its_unpaired_electrons_in_r²SCAN+rVV10": 1, "energy_eV": {"r²SCAN+rVV10": 7.5, "RPBE": 6.14, "rev-vdW-DF2": 6.92}, "methods_on_the_sign": "they agree", "bonds_cut": {"Ti–N": 5, "Ti–O": 1}, "net_bonds_gained_by_the_rest": {"Ti–N": 1}, "its_ligands": "It had none of its 1 ligand, and took 1 from other atoms.", "atoms_tried": 1, "largest_move_of_the_rest_Å": 0.62}], "from_the_starting_surface": [{"leaves_as": "Ti(g)", "its_unpaired_electrons_in_r²SCAN+rVV10": 4, "energy_eV": {"r²SCAN+rVV10": 8.52, "RPBE": 8.07, "rev-vdW-DF2": 9.17}, "methods_on_the_sign": "they agree", "bonds_cut": {"Ti–N": 5}, "atoms_tried": 1, "largest_move_of_the_rest_Å": 0.13}]}, "the_modified_layer": {"about": "All in r²SCAN+rVV10, as means over each group. For the surface's own atoms, two numbers are the values before and after the modification. Bonds are judged by distance. A back bond joins two of the starting surface's atoms, other than H and terminal groups, and counts as broken once it's 25% longer or another atom has gone into it. ICOHP (more negative for a stronger covalent bond, and not a bond energy) and the bond order ICOBI come from our DFT code's own, still provisional projection, and compare only between bonds of the same elements. Bader's charges are left out where their basins are in doubt. Löwdin's depend on the projection, and show only trends.", "added_atoms": [{"atoms": "1 O, bonded to 1 Ti", "height_over_those_Å": 1.63, "Bader_charge_e": -0.95, "Löwdin_charge_e": -0.55, "O–Ti": {"length_Å": 1.633, "ICOHP_eV": -10.84, "ICOBI": 2.04}}], "lowest_and_highest_added_atom_over_the_starting_top_Å": [2.1, 2.1], "mean_distance_to_the_nearest_like_added_atom_Å": {"O": 8.45}, "the_surface's_atoms": [{"atoms": "1 Ti, bonded to 1 O of the added atoms", "rise_Å": 0.62, "Bader_charge_e": [1.84, 2.01], "change_of_Löwdin_charge_e": 0.13, "back_bonds_an_atom": {"before": 5.0, "kept": 4.0, "broken": 1.0}, "kept_back_bonds": {"to": "N", "length_Å": [2.118, 2.191], "ICOHP_eV": [-3.39, -2.73], "ICOBI": [0.551, 0.422]}}], "broken_back_bonds_in_the_cell": 1}, "levels_eV": {"work_function_before_and_after": {"r²SCAN+rVV10": [2.8, 4.23], "RPBE": [2.63, 4.04], "rev-vdW-DF2": [3.19, 4.51]}, "its_change": {"r²SCAN+rVV10": 1.43, "RPBE": 1.41, "rev-vdW-DF2": 1.33}}, "other_structures": {"others_that_r²SCAN+rVV10_relaxed_to_within_0.01_to_0.2_eV_a_cell": 0}, "structure": {"about": "Relaxed in r²SCAN+rVV10, in Cartesian Å, and without its 32 deepest atoms.", "cell": [[8.449, 0.0, 0.0], [0.0, 8.449, 0.0], [0.0, 0.0, 26.0]], "added": ["O 4.23 0.00 10.48"], "others": ["Ti 4.22 0.00 8.85", "N 6.33 4.22 8.38", "N 0.00 6.34 8.38", "N 0.00 2.11 8.38", "N 2.12 4.22 8.38", "N 4.22 6.32 8.34", "N 2.09 0.00 8.34", "N 4.22 2.13 8.34", "N 6.36 0.00 8.34", "Ti 0.00 8.45 8.23", "Ti 4.22 4.22 8.23", "Ti 0.00 4.22 8.23", "Ti 6.34 2.12 8.23", "Ti 2.11 2.12 8.23", "Ti 6.34 6.33 8.23", "Ti 2.11 6.33 8.23", "N 0.00 0.00 6.25", "N 4.22 4.22 6.25", "N 2.11 2.11 6.24", "N 6.34 6.34 6.24", "N 6.34 2.11 6.24", "N 2.11 6.34 6.24", "N 0.00 4.22 6.24", "Ti 6.33 4.22 6.22", "Ti 0.00 6.34 6.22", "Ti 0.00 2.11 6.22", "Ti 2.12 4.22 6.22", "N 4.22 0.00 6.22", "Ti 4.22 6.39 6.22", "Ti 2.17 0.00 6.22", "Ti 6.28 0.00 6.22", "Ti 4.22 2.05 6.22"]}, "run_times": ["r²SCAN+rVV10 relaxation of the starting surface in our DFT code, with other functionals' single points (64 atoms): 906 s on 16 vCPUs (AMD EPYC).", "r²SCAN+rVV10 relaxations of a gas in our DFT code, with other functionals' single points, 7 runs (1 to 3 atoms): 29 to 1,124 s each on 8 vCPUs (AMD EPYC).", "relaxations with the treatment undone, on the learned potential PET-MAD-S (1.6): 26 s on 32 vCPUs (Intel Xeon 6975P-C).", "r²SCAN+rVV10 relaxations of the surfaces that products leave behind, in our DFT code, with other functionals' single points, 2 runs (63 atoms): 399 to 795 s each on 32 vCPUs (AMD EPYC).", "basin hopping on the learned potentials PET-MAD-XS and PET-MAD-S (1.6), 2 runs (65 atoms): 761 to 768 s each on 16 vCPUs (AMD EPYC).", "r²SCAN+rVV10 relaxations of a coverage's candidates in our DFT code, with other functionals' single points (65 atoms): 463 s on 32 vCPUs (AMD EPYC).", "relaxations with a learned potential, and not DFT, 2 runs (65 atoms): 1 s each on one shared H100.", "a look for atoms to remove, on the learned potential PET-MAD-S (1.6): 16 s on 32 vCPUs (AMD EPYC 9755)."]}